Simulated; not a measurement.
{"series": "CH2C(CH)O* → CHC(CH)O* + H*, on the clean faces of conductors", "what_changes": "the face", "about": "These values are gathered from the members' own records, and the series may have further members that aren't given here. A pair of members is compared in the methods that have both. The methods disagree on it if two put it in opposite orders, each by more than any stated margin, and it's otherwise too close to tell if one is within that margin. Signs are counted likewise. A percentage is null where the mean size is within the margin. Agreement between methods doesn't show that they're right.", "quantities": [{"quantity": "the reaction's energy, in eV", "methods_and_checks": ["Plane-wave PAW DFT. rev-vdW-DF2 made the structures and vibrations, from starts that learned potentials proposed, and r²SCAN+rVV10, optB88-vdW and RPBE are single points on those structures. optB88-vdW is close kin to rev-vdW-DF2, so their agreement shows little, and RPBE has no dispersion, so it binds large fragments too weakly. A star marks what is adsorbed. Each fragment is alone in its cell on a clean face, where a film that grows is crowded and rough. Energies are electronic, with no zero-point energy unless they say so. Against 9 binding energies of H, O and small molecules on Ru, Rh and Ir, derived from measurements, the mean absolute error was 0.33 eV (29% of the mean size) in rev-vdW-DF2, 0.49 (43%) in r²SCAN+rVV10, 0.33 (29%) in optB88-vdW and 0.29 (25%) in RPBE. In rev-vdW-DF2, all of them were too strong. RPBE's error is mostly that of NH₃ and two alkanes, which it binds too weakly or not at all. In rev-vdW-DF2, 7 differences between them of over 0.2 eV (0.61 on average) were 25% off, and 100% had the right sign. So rev-vdW-DF2 missed our pass mark (0.2 eV and 25%, with differences under 50% off and 85% right in sign). Trends between faces are barely tested. No measured case had a halogen, a precursor or a large ligand, or was on Mo or a compound."], "members": [{"member": "Ru(10-15)", "rev-vdW-DF2": 0.04, "r²SCAN+rVV10": -0.01, "optB88-vdW": -0.01, "RPBE": 0.18}, {"member": "RuAl(110)", "rev-vdW-DF2": 0.39, "r²SCAN+rVV10": 0.25, "optB88-vdW": 0.49, "RPBE": 0.29}], "agreement": {"margin": 0.05, "all methods but RPBE": {"on_each_member's_sign": {"agree": 1, "disagree": 0, "too_close_to_tell": 1}, "on_each_pair's_order": {"agree": 1, "disagree": 0}}, "all methods": {"on_each_member's_sign": {"agree": 1, "disagree": 0, "too_close_to_tell": 1}, "on_each_pair's_order": {"agree": 1, "disagree": 0}}, "r²SCAN+rVV10 against rev-vdW-DF2": {"on_each_member's_sign": {"agree": 1, "disagree": 0, "too_close_to_tell": 1}, "on_each_pair's_order": {"agree": 1, "disagree": 0}, "mean_difference": -0.095, "mean_absolute_difference_as_percent_of_the_mean_size": 44.2, "mean_absolute_difference_in_changes_between_members_as_percent_of_their_mean_size": 25.7}, "optB88-vdW against rev-vdW-DF2": {"on_each_member's_sign": {"agree": 1, "disagree": 0, "too_close_to_tell": 1}, "on_each_pair's_order": {"agree": 1, "disagree": 0}, "mean_difference": 0.025, "mean_absolute_difference_as_percent_of_the_mean_size": 34.9, "mean_absolute_difference_in_changes_between_members_as_percent_of_their_mean_size": 42.9}, "RPBE against rev-vdW-DF2": {"on_each_member's_sign": {"agree": 1, "disagree": 0, "too_close_to_tell": 1}, "on_each_pair's_order": {"agree": 1, "disagree": 0}, "mean_difference": 0.02, "mean_absolute_difference_as_percent_of_the_mean_size": 55.8, "mean_absolute_difference_in_changes_between_members_as_percent_of_their_mean_size": 68.6}}}, {"quantity": "the barrier, as the rise from the reactants to the highest of them, the top and the products, in eV", "methods_and_checks": ["Plane-wave PAW DFT. rev-vdW-DF2 made the structures and vibrations, from starts that learned potentials proposed, and r²SCAN+rVV10, optB88-vdW and RPBE are single points on those structures. optB88-vdW is close kin to rev-vdW-DF2, so their agreement shows little, and RPBE has no dispersion, so it binds large fragments too weakly. A star marks what is adsorbed. Each fragment is alone in its cell on a clean face, where a film that grows is crowded and rough. Energies are electronic, with no zero-point energy unless they say so. Against 15 barriers of small molecules on Ru, Rh, Ir and NiAl, derived from measurements (three are those of functionals that match molecular beams, one of them RPBE), the mean absolute error was 0.41 eV (46% of the mean size) in rev-vdW-DF2, 0.50 (55%) in r²SCAN+rVV10, 0.35 (39%) in optB88-vdW and 0.16 (18%) in RPBE. On average rev-vdW-DF2 put the 7 from the gas 0.56 eV (77%) too low, the 5 splittings on the surface 0.29 eV (31%) too low and the 3 recombinations 0.28 eV (22%) too high. In rev-vdW-DF2, 29 differences between them of over 0.2 eV (0.87 on average) were 58% off, and 86% had the right sign. So rev-vdW-DF2 missed our pass mark (0.2 eV and 25%, with differences under 50% off and 85% right in sign). RPBE met it. Trends between faces are barely tested. No measured case had a halogen, a precursor or a large ligand, or was on Mo or a silicide."], "members": [{"member": "Ru(10-15)", "rev-vdW-DF2": 0.75, "r²SCAN+rVV10": 0.77, "optB88-vdW": 0.78, "RPBE": 0.9}, {"member": "RuAl(110)", "rev-vdW-DF2": 1.07, "r²SCAN+rVV10": 1.0, "optB88-vdW": 1.15, "RPBE": 1.26}], "agreement": {"margin": 0.05, "all methods but RPBE": {"on_each_member's_sign": {"agree": 2, "disagree": 0}, "on_each_pair's_order": {"agree": 1, "disagree": 0}}, "all methods": {"on_each_member's_sign": {"agree": 2, "disagree": 0}, "on_each_pair's_order": {"agree": 1, "disagree": 0}}, "r²SCAN+rVV10 against rev-vdW-DF2": {"on_each_member's_sign": {"agree": 2, "disagree": 0}, "on_each_pair's_order": {"agree": 1, "disagree": 0}, "mean_difference": -0.025, "mean_absolute_difference_as_percent_of_the_mean_size": 4.9, "mean_absolute_difference_in_changes_between_members_as_percent_of_their_mean_size": 28.1}, "optB88-vdW against rev-vdW-DF2": {"on_each_member's_sign": {"agree": 2, "disagree": 0}, "on_each_pair's_order": {"agree": 1, "disagree": 0}, "mean_difference": 0.055, "mean_absolute_difference_as_percent_of_the_mean_size": 6.0, "mean_absolute_difference_in_changes_between_members_as_percent_of_their_mean_size": 15.6}, "RPBE against rev-vdW-DF2": {"on_each_member's_sign": {"agree": 2, "disagree": 0}, "on_each_pair's_order": {"agree": 1, "disagree": 0}, "mean_difference": 0.17, "mean_absolute_difference_as_percent_of_the_mean_size": 18.7, "mean_absolute_difference_in_changes_between_members_as_percent_of_their_mean_size": 12.5}}}]}